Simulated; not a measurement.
{"formula": "CsKPdH2", "space_group": "I4mm", "property": "spin–orbit splittings at the band edges", "method": {"name": "r²SCAN with spin–orbit coupling", "program": "dft", "known_error": "In our tests on 11 semiconductors with no atom heavier than tellurium, r²SCAN's split-off energies were typically 5% under the measured ones (in Carrier and Wei, arXiv:cond-mat/0403409), while its gaps are usually too narrow, and its spin splittings have had only one test against measurement (Sakano et al., arXiv:1205.3005)."}, "notes": ["The bands, and so the gap, were made self-consistent with spin–orbit coupling, with no atom moved.", "Coordinates of k are in the reciprocal axes of the conventional cell.", "The remaining notes are on the crystal's structure and ground state.", "The gap in r²SCAN is typically 20 to 30% too narrow, by our tests."], "values": {"r²SCAN_gap_without_the_coupling_eV": 1.37, "r²SCAN_gap_with_the_coupling_eV": 1.35, "valence_top_at": "near k = (0.5, 0.5, 0.33)", "conduction_bottom_at": "near k = (0.48, 0, 0)", "valence_spin_splitting_meV": 0, "conduction_spin_splitting_meV": 16}, "structure": {"cell": {"a": 4.3, "c": 13.319}, "sites": [["Cs", "2a", 0, 0, 0], ["K", "2a", 0, 0, 0.2632], ["Pd", "2a", 0, 0, 0.6476], ["H", "2a", 0, 0, 0.5196], ["H", "2a", 0, 0, 0.7731]], "relaxed_in": "r²SCAN", "starting_structure": "a calculated one from the Open Quantum Materials Database"}, "ground_state": {"method": "r²SCAN", "program": "dft", "energy_above_hull_meV_per_atom": 28, "magnetic_order": "none"}, "notes_on_the_results": {"notes": ["Without the coupling, neither edge is a threefold level that lies clear of the other bands, so no split-off energy is given.", "Spins at the valence edge: the band's two branches lie within 1 meV of each other. The edge lies 0.157 Å⁻¹ from the zone-boundary point k = (0.5, 0.5, 0), where time reversal makes them meet, and 1.8 meV higher than the band there. That is more than the splitting, so the edge has been moved by something else, and no linear coefficient describes it. Close to that point the band's branches part by 2αk, with α of 0.09 eV Å along [1 −1 0] and next to nothing across it, which doesn't count as the edge's.", "Spins at the conduction edge: the band's two branches lie 16 meV apart. The edge is a valley away from the k-points at which time reversal makes them meet, so it has no linear coefficient. Of such points the band comes nearest to the edge at the zone-boundary point k = (0.5, 0, 0.5), 197 meV higher, near which its branches part by 2αk, with α of 0.17 eV Å roughly along [3 0 −1], 0.11 along [0 1 0], and next to nothing at right angles to both."]}, "run_times": {"this_property": ["r²SCAN+SOC single point with band energies (5 atoms, 72 k-points, with a search for the band edges over many further k-points): 18 s on 16 vCPUs (Intel Xeon)."]}}